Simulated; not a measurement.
{"formula": "Ti6Pd5Au", "space_group": "Cmmm", "property": "Bader charges", "method": {"name": "r²SCAN, with Bader's analysis of the density", "program": "our DFT code", "known_error": "In our tests on over 100 crystals, our DFT code's and VASP's mean charges of an element differed by 0.01 e in the median, and by about 0.3 e at most, in perchlorates, where our DFT code's match a calculation with all the electrons."}, "notes": ["Sites are numbered by element in the order of the structure's list, and are given only where an element's atoms differ by 0.05 e or more.", "A Bader charge is not an oxidation state: in a salt it's usually smaller, and in an alloy it also counts how the atoms share the space.", "Our own script averages the atoms' charges, and gives any maximum of the density on a bond between two like atoms of a non-metal or metalloid to those atoms.", "Electrons between the atoms, as in an electride, count as an atom's unless the density has a maximum there.", "The values leave out spin–orbit coupling.", "The remaining notes are on the crystal's structure and ground state.", "r²SCAN can give a metal moments that are too large, or that the real one lacks, and can choose the wrong order."], "structure": {"cell": {"a": 4.003, "b": 12.021, "c": 7.803}, "sites": [["Ti", "4k", 0, 0, 0.2449], ["Ti", "8n", 0, 0.3324, 0.2479], ["Pd", "2b", 0.5, 0, 0], ["Pd", "4i", 0, 0.1667, 0], ["Pd", "4j", 0, 0.1678, 0.5], ["Au", "2c", 0.5, 0, 0.5]], "relaxed_in": "r²SCAN", "starting_structure": "a calculated one from the Alexandria database"}, "values": {"mean_charges_e": {"Ti": 1.26, "Pd": -1.22, "Au": -1.47}, "charges_of_unlike_sites_e": {"Pd1": -1.26, "Pd2": -1.27, "Pd3": -1.14}, "mean_basin_volumes_Å3": {"Ti": 10.9, "Pd": 20.0, "Au": 22.5}}, "ground_state": {"method": "r²SCAN", "program": "our DFT code", "energy_above_hull_meV_per_atom": 22, "magnetic_order": "antiferromagnetic"}, "run_times": {"this_property": ["Our DFT code, r²SCAN single point with Bader charges (12 atoms, 480 k-points, spin-polarised): 2.0 min on 16 vCPUs (Intel Xeon)."]}}